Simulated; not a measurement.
{"formula": "SrNp2F11", "space_group": "Ibam", "property": "Mössbauer parameters", "of": {"nucleus": "237Np"}, "method": {"name": "r²SCAN", "program": "dft", "known_error": "In our tests its isomer shifts missed 6 measured ones by 6 mm/s on average, of a range of 92."}, "notes": ["The parameters are for atoms at rest. They are calculated with harder PAW data than usual. Velocities are for the γ ray of 59.54 keV. They are calculated without the U, on the structure and in the magnetic order that r²SCAN+U gave. The coupling is eQVzz, for the ground level's tabulated quadrupole moment Q of +3886 mb (Stone, IAEA, INDC(NDS)-0833, 2021).", "The isomer shift is against NpAl₂, from the density at the nucleus by a straight line that is fitted to the measured shifts of 6 sites. So few sites, of which only one is in a metal, make the known error itself unsure. The one of Np(VI) was missed by 16 mm/s when it was left out of the fit. We haven't compared this nucleus's calculated couplings with measured ones.", "Spin–orbit coupling is left out, which can move the gradients at and beside Np. In our tests it moved some heavy elements' by next to nothing, and Bi's in Bi₂Se₃ by over half.", "The gradients are those of the magnetic state, whose order, uneven filling of the orbitals or slight distortion can give a site a gradient or an asymmetry that the structure's symmetry forbids.", "The remaining notes are on the crystal's structure and ground state.", "The ground state's moments on neptunium are the spins alone, without the orbital moments that spin–orbit coupling brings. The real moments on neptunium, and their order, may be quite different, or they may vanish.", "r²SCAN+U can choose the wrong magnetic order, or give one to a crystal that really has none."], "caution": "The crystal's structure or ground state is in some doubt; see the notes after the results.", "structure": {"cell": {"a": 8.434, "b": 10.522, "c": 11.412}, "sites": [["Sr", "4a", 0, 0, 0.25], ["Np", "8j", 0.1478, 0.3194, 0], ["F", "4d", 0.5, 0, 0], ["F", "8j", 0.1326, 0.7136, 0], ["F", "16k", 0.0911, 0.1862, 0.1326], ["F", "16k", 0.2338, 0.0743, 0.3692]], "relaxed_in": "r²SCAN+U (U = 1 eV on Np)", "starting_structure": "a calculated one from the Alexandria database"}, "values": {"sites": {"Np": {"isomer_shift_mm_per_s": -23, "quadrupole_coupling_mm_per_s": null}}}, "ground_state": {"method": "r²SCAN+U", "program": "dft", "energy_above_hull_meV_per_atom": 57, "magnetic_order": "ferromagnetic", "kind_of_order_is_decided_in_this_method": false}, "notes_on_the_results": {"notes": ["At Np the calculation gives a quadrupole coupling eQVzz of −47.26 mm/s, from Vzz = −24.2 at 45° to its shortest bond (to F) and η = 0.16, with Vzz in 10²¹ V/m².", "No quadrupole coupling is given as a value, since the f shell may be partly filled, and this calculation can't be relied on for which of its orbitals are filled.", "No hyperfine field is given, since at Np it usually comes mostly from the 5f electrons' orbital moment, which needs spin–orbit coupling.", "The remaining notes are on the crystal's structure and ground state.", "The magnetic order is undecided, since the lowest states are too close to rank with confidence.", "The electrons with a U may settle in several states, and this is the lowest that a search found in this cell.", "The ground state's Fermi level lies about 0.2 eV above a gap of about 0.7 eV, with 2 electrons between them for every 28 atoms, and about 0.2 eV below a gap of about 1.1 eV, with 2 holes between them for every 28 atoms.", "The crystal comes out as a metal with its U, which suits insulators: a U favours moments, and an order of charges or orbitals that would open a gap can be missed."]}, "run_times": {"this_property": ["r²SCAN single point (28 atoms, 3×3×3 k-mesh, spin-polarised): 99 s on 4 vCPUs (Intel Xeon).", "r²SCAN single point (28 atoms, 192 k-points, spin-polarised): 88 s on 16 vCPUs (Intel Xeon).", "r²SCAN single point with electric field gradients, 2 runs (28 atoms, spin-polarised, 800 eV cutoff): 97 s (96 k-points) and 6.7 min (6×6×6 k-mesh) on 16 vCPUs.", "Together these used 2.7 vCPU-hours."]}}